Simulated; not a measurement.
{"material": "amorphous Hf₀.₇Nb₀.₃O₂.₁₅ on GaN", "family": "amorphous insulators on GaN and silicon carbide", "design": {"channel": "GaN", "host": "Hf", "guest": "Nb", "share": 0.3, "nitrogen": 0}, "what": "one cell of amorphous Hf₀.₇Nb₀.₃O₂.₁₅", "formula": "Hf23Nb10O71", "method": "Quenched from the melt with the learned potential PET-MAD, which also gave the vibrations, and relaxed with its cell in r²SCAN (our DFT code). The gap with vibrations is from one snapshot, so its difference from the gap at rest is noisy. A gap is at Γ. It passes over one filled level for every 20 anions, and up to as many empty ones that are spread over fewer than ten atoms. The optical permittivity is from r²SCAN in VASP.", "check_against_measurements": {"summary": "Barriers for holes were compared with 18 photoemission values from three groups, mostly of simple oxides on GaN. A change of insulator within one group's values was 0.63 eV off, against 1.03 eV for predicting no change, but among the metal oxides alone it was hardly better than predicting no change. Barriers for electrons failed the same check (1.6 eV off, no better than no change), and oxynitrides, the interface's own dipole and the other properties are unchecked.", "properties": {"barrier for holes": {"bar": "missed, with an error in a change of 0.63 eV, where 0.5 was allowed and predicting no change gives 1.03", "least_change_taken_as_resolved": "0.65 eV"}}, "failed": {"barrier for electrons": "an error in a change of 1.63 eV, against a bar of 0.50 and 1.60 for predicting no change"}}, "known_limit": "Against 12 measured cases on GaN and SiC, ten of this method's conduction edges were within about 0.8 eV, as often high as low. MgO's was about 3 eV too low, and that of an oxide of Al and Ti 1.5 eV too high. So a change in the barrier for electrons between insulators was no better than predicting none.", "caveats": ["By our own rule, a cell is partly crystallised if its cations' strongest Bragg peak is over half a perfect crystal's. Glassy ones have 0.15 to 0.4 of it, and some lie between.", "The hybrid's gaps of these glasses can miss those of real films by about 2 eV either way. Silica's is 9.9 eV against a measured 8.9 (Afanas'ev and Stesmans, 2000), and MgO's barriers on GaN are 2.3 eV for holes and 0.1 for electrons, against a measured 1.2 and 2.8 (Supardan and colleagues, 2019)."], "quench_ps": 14.1, "partly_crystallised": false, "density_g_cm3": 6.535, "optical_permittivity_zz": 3.659, "gap_ev": {"r2scan": 4.242, "hse06": 5.123, "dielectric_dependent_pbe0": 6.113, "dielectric_dependent_pbe0_with_vibrations": 5.926}, "cations": {"Hf": {"anions_around": 5.826, "median_bond_angstrom": 2.071}, "Nb": {"anions_around": 5.5, "median_bond_angstrom": 1.943}}, "largest_force_left_ev_angstrom": 0.052, "structure_from_learned_potential": {"lattice_angstrom": [[11.614, 0.0, 0.0], [0.0, 11.614, 0.0], [0.0, 0.0, 11.614]], "sites_fractional": [["Hf", 0.6888, 0.7254, 0.1973], ["O", 0.8513, 0.8739, 0.864], ["O", 0.1038, 0.4415, 0.4821], ["Hf", 0.7768, 0.181, 0.9337], ["O", 0.8987, 0.2479, 0.6695], ["O", 0.344, 0.4321, 0.2217], ["O", 0.9471, 0.0181, 0.6458], ["O", 0.8015, 0.3579, 0.9563], ["O", 0.0618, 0.566, 0.0888], ["O", 0.216, 0.0826, 0.6704], ["O", 0.6802, 0.4741, 0.7194], ["O", 0.5244, 0.4978, 0.96], ["O", 0.2793, 0.8503, 0.5589], ["O", 0.1964, 0.7433, 0.0999], ["Nb", 0.9965, 0.0286, 0.9743], ["Hf", 0.0365, 0.1504, 0.7196], ["O", 0.1645, 0.5958, 0.6584], ["O", 0.1793, 0.6305, 0.8789], ["Hf", 0.4789, 0.1917, 0.0238], ["Hf", 0.9406, 0.3506, 0.5332], ["O", 0.7821, 0.9942, 0.4406], ["Hf", 0.3002, 0.2203, 0.7284], ["Hf", 0.365, 0.7916, 0.1378], ["O", 0.8571, 0.6795, 0.729], ["O", 0.5346, 0.8198, 0.2023], ["O", 0.4631, 0.0616, 0.1429], ["O", 0.9464, 0.4986, 0.6501], ["Nb", 0.2146, 0.585, 0.0202], ["O", 0.6211, 0.1231, 0.5899], ["O", 0.4458, 0.867, 0.0044], ["O", 0.5298, 0.3191, 0.1183], ["O", 0.071, 0.2137, 0.5405], ["Hf", 0.1893, 0.908, 0.7195], ["Hf", 0.658, 0.4358, 0.8838], ["O", 0.6917, 0.0089, 0.2185], ["Nb", 0.2984, 0.2834, 0.2514], ["O", 0.0207, 0.8838, 0.0351], ["O", 0.4157, 0.0304, 0.459], ["Nb", 0.5874, 0.9641, 0.1132], ["Hf", 0.487, 0.4857, 0.1254], ["O", 0.8115, 0.2398, 0.1871], ["Hf", 0.0253, 0.6162, 0.7681], ["Hf", 0.764, 0.1347, 0.3246], ["Nb", 0.9151, 0.5037, 0.9931], ["O", 0.7582, 0.7896, 0.3343], ["O", 0.0831, 0.0025, 0.8273], ["Hf", 0.0137, 0.7407, 0.1185], ["O", 0.0047, 0.7997, 0.2743], ["O", 0.8386, 0.7011, 0.1059], ["Nb", 0.7781, 0.7478, 0.9309], ["Hf", 0.8923, 0.8537, 0.6913], ["Hf", 0.9452, 0.9087, 0.3856], ["Hf", 0.0766, 0.1594, 0.3771], ["O", 0.3725, 0.2783, 0.3957], ["O", 0.7989, 0.4517, 0.5001], ["O", 0.8505, 0.0614, 0.035], ["O", 0.9406, 0.1616, 0.8693], ["O", 0.06, 0.7921, 0.7178], ["O", 0.9511, 0.6698, 0.9313], ["O", 0.2755, 0.3752, 0.6535], ["O", 0.5152, 0.975, 0.7703], ["O", 0.8676, 0.4756, 0.1683], ["O", 0.6183, 0.0784, 0.9871], ["O", 0.0963, 0.9796, 0.4414], ["O", 0.8214, 0.212, 0.4734], ["O", 0.3059, 0.851, 0.8152], ["O", 0.2342, 0.1116, 0.3218], ["Nb", 0.9331, 0.3388, 0.2005], ["O", 0.4502, 0.2229, 0.6456], ["O", 0.0993, 0.1189, 0.054], ["O", 0.6048, 0.2668, 0.8844], ["O", 0.156, 0.2477, 0.8297], ["O", 0.8952, 0.8111, 0.5194], ["O", 0.2431, 0.4275, 0.0004], ["O", 0.0024, 0.4678, 0.8686], ["O", 0.0105, 0.3434, 0.0534], ["O", 0.6053, 0.578, 0.2008], ["O", 0.3742, 0.6247, 0.0849], ["O", 0.5262, 0.8046, 0.4758], ["O", 0.6088, 0.1904, 0.3556], ["O", 0.7357, 0.1214, 0.7771], ["O", 0.7007, 0.6699, 0.5537], ["Hf", 0.4786, 0.8298, 0.8366], ["Hf", 0.4925, 0.1752, 0.4743], ["O", 0.7656, 0.5675, 0.9394], ["O", 0.4518, 0.718, 0.6949], ["O", 0.6904, 0.8335, 0.0481], ["O", 0.7366, 0.9174, 0.6424], ["Hf", 0.2718, 0.963, 0.404], ["O", 0.9651, 0.315, 0.3572], ["Hf", 0.7917, 0.1015, 0.6036], ["Hf", 0.7031, 0.8318, 0.4934], ["Nb", 0.4031, 0.7394, 0.5499], ["Hf", 0.1606, 0.2736, 0.9995], ["O", 0.3463, 0.5962, 0.4915], ["O", 0.3106, 0.2263, 0.0908], ["O", 0.3994, 0.1772, 0.8637], ["O", 0.9451, 0.0731, 0.3062], ["Hf", 0.5612, 0.1351, 0.7572], ["O", 0.3088, 0.8517, 0.2869], ["O", 0.6381, 0.7455, 0.8523], ["Nb", 0.7825, 0.552, 0.6224], ["Nb", 0.2269, 0.4944, 0.5605], ["O", 0.1379, 0.2913, 0.2449]]}, "structure_after_r2scan": {"lattice_angstrom": [[11.56, -0.278, -0.041], [-0.278, 11.545, -0.079], [-0.041, -0.079, 11.756]], "sites_fractional": [["Hf", 0.6904, 0.731, 0.1951], ["O", 0.8588, 0.8755, 0.8655], ["O", 0.1012, 0.4421, 0.4896], ["Hf", 0.7796, 0.1818, 0.9289], ["O", 0.9009, 0.2482, 0.6717], ["O", 0.3486, 0.4273, 0.2221], ["O", 0.9442, 0.0181, 0.6497], ["O", 0.7996, 0.3605, 0.9575], ["O", 0.0635, 0.5675, 0.0878], ["O", 0.2164, 0.0871, 0.6699], ["O", 0.6754, 0.4697, 0.7226], ["O", 0.5162, 0.4978, 0.9522], ["O", 0.2762, 0.8552, 0.5595], ["O", 0.1987, 0.7503, 0.093], ["Nb", 0.9909, 0.0234, 0.9687], ["Hf", 0.0376, 0.1535, 0.7197], ["O", 0.1665, 0.5971, 0.6643], ["O", 0.1822, 0.6319, 0.8789], ["Hf", 0.4778, 0.1876, 0.0204], ["Hf", 0.9387, 0.3495, 0.5354], ["O", 0.7773, 0.9913, 0.4442], ["Hf", 0.3045, 0.2264, 0.7287], ["Hf", 0.3668, 0.7979, 0.1402], ["O", 0.8536, 0.6768, 0.7339], ["O", 0.5371, 0.8201, 0.2007], ["O", 0.4634, 0.0565, 0.1384], ["O", 0.9435, 0.5021, 0.6507], ["Nb", 0.2149, 0.5882, 0.0189], ["O", 0.6195, 0.1199, 0.5889], ["O", 0.4516, 0.8652, 0.0028], ["O", 0.5329, 0.3228, 0.106], ["O", 0.0704, 0.2139, 0.5433], ["Hf", 0.1903, 0.9126, 0.7204], ["Hf", 0.6527, 0.4363, 0.8851], ["O", 0.6952, 0.0069, 0.2186], ["Nb", 0.2986, 0.2775, 0.2503], ["O", 0.0162, 0.8876, 0.044], ["O", 0.4092, 0.035, 0.4589], ["Nb", 0.5913, 0.9661, 0.1085], ["Hf", 0.4821, 0.4871, 0.1172], ["O", 0.8186, 0.2355, 0.1898], ["Hf", 0.0247, 0.6174, 0.7706], ["Hf", 0.7661, 0.1331, 0.3272], ["Nb", 0.9136, 0.5015, 0.9934], ["O", 0.7648, 0.7922, 0.3343], ["O", 0.0829, 0.003, 0.8263], ["Hf", 0.0178, 0.7421, 0.1213], ["O", 0.01, 0.7958, 0.2776], ["O", 0.8392, 0.7053, 0.1058], ["Nb", 0.7794, 0.7483, 0.9331], ["Hf", 0.8915, 0.8507, 0.6916], ["Hf", 0.9377, 0.9018, 0.3829], ["Hf", 0.074, 0.1581, 0.3814], ["O", 0.3787, 0.2763, 0.3904], ["O", 0.7936, 0.4426, 0.5058], ["O", 0.8469, 0.0615, 0.0276], ["O", 0.9428, 0.1635, 0.868], ["O", 0.0589, 0.7918, 0.7164], ["O", 0.9529, 0.67, 0.934], ["O", 0.2805, 0.3805, 0.6547], ["O", 0.5176, 0.9727, 0.7703], ["O", 0.8758, 0.4726, 0.1672], ["O", 0.6209, 0.0816, 0.9884], ["O", 0.0904, 0.9798, 0.4436], ["O", 0.8237, 0.2079, 0.4776], ["O", 0.3057, 0.8566, 0.8143], ["O", 0.2294, 0.1113, 0.3223], ["Nb", 0.9427, 0.3387, 0.203], ["O", 0.4529, 0.2268, 0.6436], ["O", 0.0971, 0.1175, 0.048], ["O", 0.6062, 0.2638, 0.8802], ["O", 0.1618, 0.2521, 0.8299], ["O", 0.8942, 0.8103, 0.5217], ["O", 0.2481, 0.4311, 0.0042], ["O", 0.9987, 0.4671, 0.8689], ["O", 0.0137, 0.3415, 0.0536], ["O", 0.6069, 0.5796, 0.1903], ["O", 0.3732, 0.6295, 0.0918], ["O", 0.5246, 0.8063, 0.4754], ["O", 0.6124, 0.1878, 0.3567], ["O", 0.7337, 0.1188, 0.7752], ["O", 0.7004, 0.6619, 0.5508], ["Hf", 0.4774, 0.828, 0.836], ["Hf", 0.4952, 0.1793, 0.4741], ["O", 0.7638, 0.568, 0.9423], ["O", 0.4467, 0.7197, 0.6927], ["O", 0.6938, 0.8366, 0.0484], ["O", 0.7344, 0.9086, 0.6436], ["Hf", 0.264, 0.9626, 0.4037], ["O", 0.9672, 0.3131, 0.3599], ["Hf", 0.7896, 0.0962, 0.6051], ["Hf", 0.7017, 0.8257, 0.4941], ["Nb", 0.3974, 0.7465, 0.5505], ["Hf", 0.1608, 0.2736, 0.9982], ["O", 0.3407, 0.6026, 0.4895], ["O", 0.3109, 0.2237, 0.0891], ["O", 0.4002, 0.1741, 0.8601], ["O", 0.9418, 0.0672, 0.3085], ["Hf", 0.5601, 0.1361, 0.7526], ["O", 0.3078, 0.8526, 0.2893], ["O", 0.6388, 0.7466, 0.8552], ["Nb", 0.7782, 0.5476, 0.624], ["Nb", 0.2272, 0.4977, 0.5661], ["O", 0.1363, 0.2883, 0.2442]]}, "run_times": ["r²SCAN and HSE06 on the channel's crystal in our DFT code (4 atoms): 11 s on 16 vCPUs (Intel Xeon).", "melt, quench and vibrations of the glass with PET-MAD, 6 runs (104 atoms): 2,087 to 2,902 s each on 4 vCPUs (AMD EPYC).", "r²SCAN relaxation of the glass in our DFT code, 6 runs (104 atoms): 132 to 905 s each on 16 vCPUs (AMD EPYC, Intel Xeon).", "levels of the glass in our DFT code, once with HSE06 and twice with dielectric-dependent PBE0, 6 runs (104 atoms): 396 to 592 s each on 16 vCPUs (AMD EPYC, Intel Xeon).", "melt and quench of the insulator on the channel with PET-MAD, 10 runs (281 atoms): 957 to 2,094 s each on 16 vCPUs (AMD EPYC).", "r²SCAN relaxation of the stack in our DFT code, 10 runs (371 atoms): 484 to 1,614 s each on 16 vCPUs (Intel Xeon)."]}